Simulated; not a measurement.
{"formula": "Mg2Au8Ga", "space_group": "Immm", "property": "optical response and colour of a metal", "method": {"name": "r²SCAN", "program": "dft", "known_error": "In our tests on 21 metals, its reflectance near 633 nm missed the measured one by 4 percentage points in the median, but by 19 to 28 in copper, TiN and AuAl₂, and in an earlier test by 38 in VN."}, "notes": ["The spectrum is that of independent particles, without local fields or spin–orbit coupling. The free electrons' damping isn't calculated, but taken as 0.1 eV. The transitions between bands are smeared by 0.1 eV, and their lifetimes, which would smooth peaks and dips, are left out.", "A reflectance is a flat surface's at normal incidence, and the colour is that of its mirror reflection in daylight. They and ε are means over polarisations. The film is free-standing and has that mean ε, and the sunlight is AM1.5G. The sphere is far smaller than the wavelength, and a value for a range is a mean over photon energy.", "r²SCAN puts the filled d bands of Au too high, so any transitions from them begin too low, in a true metal by some tenths of an eV.", "The lowest plasmon is taken as the first energy at which ε₁ rises through zero with an ε₂ under 2, or under 5 if that zero is sharp."], "values": {"unscreened_plasma_energy_of_free_electrons_eV": 6.56, "least_unscreened_plasma_energy_over_polarisations_eV": 5.44, "polarisation_of_plasmon_and_onset": "along a", "lowest_plasmon_eV": null, "interband_onset_eV": null, "reflectance_percent": {"450 nm": 66, "550 nm": 71, "633 nm": 75, "650 nm": 76}, "permittivity_at_633_nm": {"ε1": -16, "ε2": 14}, "interband_ε2": {"0.5 eV": 84, "0.75 eV": 48, "1 eV": 39, "1.25 eV": 37, "1.5 eV": 24, "2 eV": 13, "3 eV": 7.3, "5 eV": 4.2}, "plasmonic_quality_−ε1/ε2_at_633_nm": 1.1, "colour_CIELAB": {"L*": 87, "a*": 1, "b*": 4, "C*": 4}, "sunlight_absorbed_by_an_opaque_piece_percent": 24, "daylight_through_a_10_nm_film_percent": 28, "width_of_hyperbolic_range_eV": 0.0, "absorption_of_a_small_sphere_in_water_um2_per_um3": {"400 to 700 nm": 19, "700 to 1350 nm": 2.8}, "mean_interband_ε2_from_800_to_2500_nm": 44}, "structure": {"cell": {"a": 4.6, "b": 6.246, "c": 13.521}, "sites": [["Mg", "4i", 0, 0, 0.1892], ["Au", "4g", 0, 0.2363, 0], ["Au", "4j", 0.5, 0, 0.3168], ["Au", "8l", 0, 0.2743, 0.3643], ["Ga", "2c", 0.5, 0.5, 0]], "relaxed_in": "r²SCAN", "starting_structure": "a calculated one from the Alexandria database"}, "ground_state": {"method": "r²SCAN", "program": "dft", "energy_above_hull_meV_per_atom": 32, "magnetic_order": "none"}, "notes_on_the_results": {"notes": ["The free electrons' plasma energy is 6.56 eV (7.3 along a, 6.8 along b and 5.4 along c). The plasmon is given for light polarised along a, where the crystal conducts best. That polarisation's ε₁ first rises through zero at 6.50 eV, but with an ε₂ of 3.5 that is too damped to count as a plasmon. With such a loss a zero counts only if its width is under a fifth of its energy, and this one's width is more than that energy. That polarisation has no plasmon up to 22 eV.", "For light polarised along a, the ε₂ of the transitions between bands is already over 1 at 0.3 eV, the lowest energy that is looked at, so no onset is given.", "At 633 nm, by axis, ε is −14 + 14i along a, −20 + 11i along b and −14 + 18i along c. Depending on the polarisation, it reflects 72% along a, 82% along b and 70% along c, a contrast of 13 points by the unrounded values.", "The absorption of a small sphere of it in water has no strong, clear peak between 0.5 and 5 eV, but rises to 96 μm² per μm³ by 5 eV. The sphere's plasmon needs ε₁ near −3.5 and a small ε₂.", "From 6.04 eV to 7.92 eV, ε₁ is negative for one polarisation and positive for another. But to count as hyperbolic it has to be larger in size than ε₂ in both, and no such range is 0.05 eV wide. Within that stretch it comes nearest at 6.36 eV, where ε is −0.05 + 3.5i along a, 0.25 + 4.0i along b and −0.32 + 3.6i along c."]}, "run_times": {"this_property": ["r²SCAN single point with independent-particle optics (11 atoms, 320 k-points, 160-point k-mesh for the optics, 153 bands, k·p interpolation between the k-points): 2.2 min on 4 vCPUs (AMD EPYC)."]}}